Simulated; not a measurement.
{"formula": "Y5Sn3Ge", "space_group": "P6_3/mcm", "property": "optical response and colour of a metal", "method": {"name": "r²SCAN", "program": "dft", "known_error": "In our tests on 21 metals, its reflectance near 633 nm missed the measured one by 4 percentage points in the median, but by 19 to 28 in copper, TiN and AuAl₂, and in an earlier test by 38 in VN."}, "notes": ["The spectrum is that of independent particles, without local fields or spin–orbit coupling. The free electrons' damping isn't calculated, but taken as 0.1 eV. The transitions between bands are smeared by 0.1 eV, and their lifetimes, which would smooth peaks and dips, are left out.", "A reflectance is a flat surface's at normal incidence, and the colour is that of its mirror reflection in daylight. They and ε are means over polarisations. The film is free-standing and has that mean ε, and the sunlight is AM1.5G. The sphere is far smaller than the wavelength, and a value for a range is a mean over photon energy. The dip is the lowest clear local minimum from 390 to 750 nm, and its place is only rough.", "The lowest plasmon is taken as the first energy at which ε₁ rises through zero with an ε₂ under 2, or under 5 if that zero is sharp. The strongest peak of energy loss can lie far higher. Over 8 eV ε₁ often grazes zero, so the plasmon can be many eV wide, and another zero could have counted. Its energy hasn't been tested against measurement."], "structure": {"cell": {"a": 9.201, "c": 6.567}, "sites": [["Y", "4d", "1/3", "2/3", 0], ["Y", "6g", 0.2525, 0, 0.25], ["Sn", "6g", 0.6055, 0, 0.25], ["Ge", "2b", 0, 0, 0]], "relaxed_in": "r²SCAN", "starting_structure": "a guess, made by putting other elements into another crystal's structure, and relaxing or resizing it with learned potentials"}, "values": {"unscreened_plasma_energy_of_free_electrons_eV": 1.65, "least_unscreened_plasma_energy_over_polarisations_eV": 1.49, "polarisation_of_plasmon_and_onset": "along c", "lowest_plasmon_eV": 13.9, "interband_onset_eV": null, "reflectance_percent": {"450 nm": 45, "550 nm": 49, "633 nm": 51, "650 nm": 50}, "permittivity_at_633_nm": {"ε1": 5.9, "ε2": 20}, "dip_in_reflectance": {"wavelength_nm": 400, "reflectance_percent": 38}, "interband_ε2": {"0.5 eV": 52, "0.75 eV": 34, "1 eV": 26, "1.25 eV": 18, "1.5 eV": 15, "2 eV": 20, "3 eV": 9.9, "5 eV": 9.8}, "colour_CIELAB": {"L*": 76, "a*": 0, "b*": 4, "C*": 4}, "sunlight_absorbed_by_an_opaque_piece_percent": 50, "daylight_through_a_10_nm_film_percent": 26, "width_of_hyperbolic_range_eV": 0.0, "absorption_of_a_small_sphere_in_water_um2_per_um3": {"400 to 700 nm": 17, "700 to 1350 nm": 6.2}, "mean_interband_ε2_from_800_to_2500_nm": 27}, "ground_state": {"method": "r²SCAN", "program": "dft", "energy_above_hull_meV_per_atom": 13, "magnetic_order": "none"}, "notes_on_the_results": {"notes": ["The free electrons' plasma energy is 1.65 eV (1.5 across c and 1.9 along c). The plasmon is given for light polarised along c, where the crystal conducts best. That polarisation's ε₁ first rises through zero at 0.11 eV, but with an ε₂ of 253 that is too damped to count as a plasmon. The lowest zero that is sharp, or has little loss, is the plasmon at 13.90 eV.", "Up to 8 eV, the mean ε₂ of the transitions between bands has a local peak of 20 at 2.0 eV. For light polarised along c, the ε₂ of the transitions between bands is already over 1 at 0.3 eV, the lowest energy that is looked at, so no onset is given. A clear window, in which it stays under 1 just above the plasmon, is looked for only where the plasmon lies under 5 eV.", "The absorption of a small sphere of it in water has no strong, clear peak between 0.5 and 5 eV, but rises to 52 μm² per μm³ by 5 eV. The sphere's plasmon needs ε₁ near −3.5 and a small ε₂.", "From 3.67 eV to 5.00 eV, ε₁ is negative for one polarisation and positive for another, and that is the widest of several such stretches. But to count as hyperbolic it has to be larger in size than ε₂ in both, and no such range is 0.05 eV wide. Within that stretch it comes nearest at 4.33 eV, where ε is 1.7 + 11i across c and −1.6 + 10i along c."]}, "run_times": {"this_property": ["r²SCAN single point with independent-particle optics (18 atoms, 175 k-points, 294 bands, k·p interpolation between the k-points): 3.0 min on 4 vCPUs (AMD EPYC)."]}}